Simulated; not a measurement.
{"formula": "C18H6Ca3O12", "space_group": "R-3", "property": "band gap under pressure", "method": {"name": "r²SCAN+rVV10, from cells of slightly less and more volume with the shape and atoms relaxed, at 0 K", "program": "dft", "known_error": "In our tests of r²SCAN on nine mostly stiff crystals without moments, the gap's dE/d ln V was on average 1.0 eV from the measured one and its dE/dP 7 meV per GPa, though a soft crystal's error per GPa can be many times that."}, "notes": ["The remaining notes are on the crystal's structure and ground state.", "The gap in r²SCAN+rVV10 is typically 20 to 30% too narrow, by our tests."], "caution": "Some of these results are doubtful; see the notes after them.", "structure": {"cell": {"a": 8.981, "c": 18.837}, "sites": [["Ca", "3a", 0, 0, 0], ["Ca", "6c", 0, 0, 0.1757], ["H", "18f", 0.0162, 0.2832, 0.4117], ["C", "18f", 0.0037, 0.3559, 0.2471], ["C", "18f", 0.009, 0.1591, 0.409], ["C", "18f", 0.0091, 0.1597, 0.5906], ["O", "18f", 0.0005, 0.2182, 0.234], ["O", "18f", 0.0367, 0.8338, 0.0832]], "relaxed_in": "r²SCAN+rVV10", "starting_structure": "a measured one from the Crystallography Open Database"}, "values": {"gap_slope_with_pressure_meV_per_GPa": null, "gap_slope_with_log_volume_eV": null, "least_direct_gap_slope_with_log_volume_eV": null, "hydrostatic_bulk_modulus_GPa": 28.3}, "ground_state": {"method": "r²SCAN+rVV10", "program": "dft", "energy_above_hull_meV_per_atom": 171, "band_gap_eV": 3.71, "magnetic_order": "none"}, "notes_on_the_results": {"notes": ["With 2% less and more volume (steps of 0.02 in ln V), and the shape and atoms relaxed, the pressure changes by +0.60 and −0.53 GPa, which is a bulk modulus of 28.3 GPa. Each 1% of volume changes a by 0.00% and c by 0.99%.", "The r²SCAN+rVV10 gap changes by −56 meV when squeezed and by +39 meV when stretched. Those make no single slope. The squeezed side alone gives a dE/d ln V of 2.82 eV and the stretched side 1.95, and neither counts as a result.", "The least direct gap changes by −49 meV when squeezed and by +33 meV when stretched. Those make no single slope. The squeezed side alone gives a dE/d ln V of 2.45 eV and the stretched side 1.65, and neither counts as a result.", "Its elastic constants didn't settle whether the structure is mechanically stable, and these results are for it with its symmetry kept."]}, "run_times": {"this_property": ["r²SCAN+rVV10 relaxation in a fixed cell, 7 runs (39 atoms, 98 k-points): from 15 s (4 steps) to 28 s (7 steps) on 16 vCPUs (AMD EPYC), summing to 2.2 min.", "r²SCAN+rVV10 single point with band energies, 3 runs (39 atoms, 3×3×3 k-mesh, bands at 33 k-points): 9 to 18 s each on 16 vCPUs (AMD EPYC), summing to 39 s.", "Together these used 46 vCPU-minutes."]}}